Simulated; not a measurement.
{"formula": "BaIr2O6", "space_group": "P-31m", "property": "dielectric response", "method": {"name": "PBEsol+U (U = 2.5 eV on Ir) perturbation theory, at 0 K, in its magnetic order", "program": "dft", "known_error": "In our tests of PBEsol on magnetic insulators, nearly all with a U, the electronic permittivity was typically 17% above the measured one (17 crystals, whose mean errors ran from 5 to 40%), and the static one typically 15% off, mostly too high, and at worst by about 43% (19, many measured at room temperature), but no tested crystal had a moment on a 4d or 5d metal."}, "notes": ["HSE06, or a U, can also open a gap in a crystal that is really a metal, and an insulator's response then doesn't apply to it.", "The remaining notes are on the crystal's structure and ground state.", "Without a U, r²SCAN can turn an insulating oxide or halide with moments into a metal.", "r²SCAN can give a metal moments that are too large, or that the real one lacks, and can choose the wrong order."], "caution": "Some of these results are doubtful; see the notes after them.", "values": {"static_permittivity": null, "electronic_permittivity": null, "ionic_permittivity": null, "refractive_index": null, "principal_refractive_indices": null, "birefringence": null, "reflectance_below_the_gap": null, "electronic_polarisability_Å3_per_formula_unit": null, "static_permittivity_tensor": null, "electronic_permittivity_tensor": null, "born_charges_e": null, "infrared_active_frequencies_cm-1": null, "permittivity_that_each_adds": null, "other_optical_frequencies_cm-1": null, "highest_polar_longitudinal_frequency_cm-1": null}, "structure": {"cell": {"a": 5.315, "c": 5.557}, "sites": [["Ba", "1a", 0, 0, 0], ["Ir", "2d", "1/3", "2/3", 0.5], ["O", "6k", 0.3948, 0, 0.3066]], "relaxed_in": "r²SCAN", "starting_structure": "a calculated one from the Open Quantum Materials Database"}, "ground_state": {"method": "r²SCAN", "program": "dft", "energy_above_hull_meV_per_atom": 20, "magnetic_order": "antiferromagnetic"}, "notes_on_the_results": {"notes": ["Perturbation theory here doesn't take r²SCAN with spin, so the crystal was relaxed again in PBEsol+U, with a U of 2.5 eV on Ir. These results are for that crystal, and the structure that is given is the one from which it began. The new cell is 1.6% smaller, and its gap on the k-mesh is 0.17 eV.", "The numbers that follow are only as calculated, and are too unsure to count as results. In PBEsol+U the least direct gap is only 0.17 eV, which is too small for us to rely on the response to a field.", "Electronic permittivity ε∞, with the ions held: 25.76 in the plane of a and b and 5.23 along c, with a mean of 18.91. Well below the gap and above the vibrations, the mean gives a refractive index of 4.349, and the birefringence is 2.789, with the lower index for a field along c.", "Born charges in e, as means over directions: Ba +2.93 (principal values +2.48, +2.48 and +3.84), Ir +4.08 (principal values +2.07, +5.08 and +5.08), O −1.85 (principal values −3.10, −1.71 and −0.74).", "Static permittivity, with the ions free and the cell held: 32.1 in the plane of a and b and 11.1 along c, with a mean of 25.1. Of the 6.20 that the ions add to the mean permittivity, 2.09 comes from the vibration at 81 cm⁻¹ (kinetic energy 78% Ba and 18% Ir), 1.47 from that at 94 cm⁻¹ (72% Ba, 14% O and 13% Ir) and 1.16 from that at 602 cm⁻¹ (92% O). The polar vibrations' mean frequency, weighted by what each adds and taken over inverse squares, is 111 cm⁻¹.", "Optical vibrations at Γ, without the longitudinal shift, in cm⁻¹: 81* (×2), 94*, 172, 206 (×2), 217*, 271 (×2), 272* (×2), 296, 473* (×2), 486 (×2), 565, 573*, 581 (×2), 602* (×2), 611, 664. Those marked * are infrared-active. The lowest optical vibration's kinetic energy is 78% Ba and 18% Ir, and the highest one's 100% O. With the field that a long polar wave brings, the polar vibrations reach 623 cm⁻¹ at most, so the highest frequency is still the 664 of one that isn't polar.", "The crystal has no gap in r²SCAN, and a separate run found one of 1.38 eV in HSE06. That gap is without spin–orbit coupling, which could narrow or close it.", "The remaining notes are on the crystal's structure and ground state.", "The moments vanish in a run with spin–orbit coupling, so the magnetic order that is given may exist only without it."]}, "run_times": {"this_property": ["PBEsol+U single point, 14 runs (18 atoms, spin-polarised): from 4 s (32 k-points, light settings) to 17 s (196 k-points) on 4 vCPUs (AMD EPYC), summing to 2.5 min.", "PBEsol+U search for the lowest filling of the orbitals, 2 runs (18 atoms, 12 k-points, spin-polarised, light settings): 4 to 8 s each on 4 vCPUs (AMD EPYC).", "PBEsol+U relaxation (18 atoms, 75 k-points, spin-polarised, 5 steps): 18 s on 16 vCPUs (AMD EPYC).", "PBEsol+U single point with band energies, 2 runs (18 atoms, 196 k-points, spin-polarised): 8 s (bands at 16 k-points) and 19 s (bands at 70 k-points) on 16 vCPUs (AMD EPYC).", "PBEsol+U single point with band energies (18 atoms, 196 k-points, bands at 6 k-points, spin-polarised): 18 s on 4 vCPUs (AMD EPYC).", "PBEsol+U DFPT Γ-point phonons, permittivity and Born charges with their ground state (18 atoms, 196 k-points, 864-point k-mesh for the field's response in a reduced basis, spin-polarised): 7.0 min on 32 vCPUs (AMD EPYC).", "Together these used 4.1 vCPU-hours."]}}